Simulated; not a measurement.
{"formula": "Cs3MnI5", "space_group": "I4/mcm", "property": "lattice thermal conductivity", "of": {"temperature_K": 300}, "method": {"name": "the phonons' Boltzmann equation with three-phonon, four-phonon and isotope scattering but none by spins, and wave-like tunnelling between branches, on forces from r²SCAN+U+rVV10", "program": "The DFT code, phono3py 4.13 and FourPhonon 1.3, with our own scripts for the force constants", "known_error": "In our tests near 300 K, some in PBEsol, crystals that were too anharmonic for this method or had imaginary modes came out at 0.3 to 4 times the measured value."}, "notes": ["The crystal is taken as perfectly ordered, and any mixing of its elements on one kind of site, as in a solid solution, would usually lower the conductivity, and greatly if their masses differ widely.", "The forces are those of the ferromagnetic state that was calculated, at 0 K. Heat that the spins carry is left out, and so is their scattering of phonons. That scattering would lower the lattice's part, above all where the spins are disordered. In our test at 300 K, MnF₂, MnO and MnTe, and NiO and Fe₂O₃ with a U, came out at 0.7 to 1.4 times their measured conductivities, but Cr₂O₃ at 3.4 times.", "An element's sites are numbered in the order in which the structure lists them.", "Wavevectors q are in the reciprocal axes of the conventional cell.", "The values leave out spin–orbit coupling.", "The remaining notes are on the crystal's structure and ground state.", "In our tests on five chlorides and bromides, the gap in r²SCAN with a U was up to 1.5 eV too narrow.", "With spin–orbit coupling a gap in r²SCAN+U+rVV10 is usually too narrow, so it needn't be nearer the real one than the gap without.", "r²SCAN+U+rVV10 can choose the wrong magnetic order, or give one to a crystal that really has none."], "caution": "Some of these results are doubtful; see the notes after them.", "values": {"conductivity_W_per_m_K": null}, "structure": {"cell": {"a": 10.031, "c": 16.565}, "sites": [["Cs", "4a", 0, 0, 0.25], ["Cs", "8h", 0.1512, 0.6512, 0], ["Mn", "4b", 0, 0.5, 0.25], ["I", "4c", 0, 0, 0], ["I", "16l", 0.1524, 0.6524, 0.3478]], "relaxed_in": "r²SCAN+U+rVV10 (U = 1.7 eV on Mn)", "starting_structure": "a calculated one from the Materials Project"}, "ground_state": {"method": "r²SCAN+U+rVV10", "program": "dft", "energy_above_hull_meV_per_atom": 0, "magnetic_order": "ferromagnetic", "kind_of_order_is_decided_in_this_method": false}, "notes_on_the_results": {"notes": ["The conductivity isn't settled, since in displacements as large as thermal motion's at 300 K the cubic forces are 30.7% of the harmonic ones, and we trust force constants of the lattice at rest only up to 30%. The fitted force constants give no imaginary phonon.", "Its phonons' widths are on average 8.9% of their frequencies, where we trust this perturbation theory only up to 8%. Without four-phonon scattering, whose calculated rates are unsure once they are so high, the mean width would be 4.9%. The solution itself came to 0.24 W/(m K), as a mean over directions. That and the figures below may be far off, and count as no values. In our tests, crystals that were too anharmonic mostly came out at 0.4 to 0.9 times their measured conductivities, but CuI at 4 times. The force constants were fitted to the forces in 66 randomly displaced supercells, with Born charges found by perturbation theory with PBEsol+U, on the crystal as relaxed in that, with a U of 3.9 eV on Mn.", "By direction, the solution came to 0.23 W/(m K) in the plane of a and b, and 0.25 along c.", "The heat capacity is 0.88 MJ/(m³ K). In displacements as large as classical thermal motion's, the cubic forces are 31% of the harmonic ones. The strongest bonds set that figure, which says little of a loosely held atom. Over all the modes, most of which carry little heat, the phonons' widths are on average 8.9% of their frequencies, and would be 4.9% without four-phonon scattering. Four-phonon collisions make 28% of the scattering of those that carry the heat.", "Half of the heat is carried by phonons below 19 cm⁻¹, and nine tenths below 60, in a spectrum that reaches 212 and whose widest gap runs from 125 to 191. Half is carried by free paths of over 3.9 nm, in modes that hold 1.2% of the heat capacity. Half is carried by phonons that are faster than 1.2 km/s, and half by those that live longer than 2.9 ps. These medians follow whichever modes still carry the heat, so more scattering can raise them.", "By frequency, in steps of 10 cm⁻¹ from zero, the shares of the heat are 22, 29, 19, 8, 4, 8 and 5%, with 4% above 70. By branch, counted from the lowest at each wavevector, the first 6 carry 18, 23, 18, 6, 2 and 2%, and the other 48 together 31%.", "These are the 8 modes with the largest shares of the heat on this mesh of 490 wavevectors, each with its number of equivalent wavevectors, its frequency, speed and lifetime, and their joint share: branch 3 at q = (1/7, 0, 0), ×4, 9 cm⁻¹, 2.0 km/s, 14 ps, 3.4%; branch 3 at q = (1/7, 0, 1/5), ×8, 14 cm⁻¹, 2.2 km/s, 6.7 ps, 3.4%; branch 2 at q = (1/7, 0, 0), ×4, 7 cm⁻¹, 1.5 km/s, 22 ps, 3.2%; branch 2 at q = (1/7, 0, 1/5), ×8, 9 cm⁻¹, 1.4 km/s, 16 ps, 3.0%; branch 1 at q = (1/7, 0, 0), ×4, 6 cm⁻¹, 1.3 km/s, 22 ps, 2.2%; branch 3 at q = (1/7, 1/7, 1/5), ×8, 18 cm⁻¹, 2.2 km/s, 4.5 ps, 2.0%; branch 3 at q = (0, 0, 1/5), ×2, 8 cm⁻¹, 2.0 km/s, 18 ps, 1.9%; branch 3 at q = (1/7, 1/7, 0), ×4, 14 cm⁻¹, 2.0 km/s, 8.0 ps, 1.6%. The modes nearest Γ also stand for the longer waves that the mesh misses, so their shares, and those of the lowest frequencies, depend on the mesh. The four-phonon rates are sampled at random, so the lifetime and share of a mode that is scattered mostly that way can be far off.", "It would be 40% higher without four-phonon scattering, the same with one isotope of each element, and the same by relaxation times. Tunnelling between modes gives 47% of it, or 0.11 W/(m K), which is left out of the shares of the heat above. Our own correction for the longest sound waves, which phono3py's mesh samples poorly, gives 6% of the conductivity. In grains of 100 nm, whose walls scatter every phonon, it is 0.23 W/(m K), or 96% as much. That includes 0.11 W/(m K) of tunnelling, which was calculated again with the walls' scattering added to the modes' widths. Of the heat in those grains, tunnelling aside, half is carried below 21 cm⁻¹ and nine tenths below 61, and the lowest three branches carry 55%. With tunnelling, the conductivity within such a grain is 0.22 W/(m K) along a, 0.22 along b and 0.24 along c. Tunnelling isn't calculated again for the mean values without four-phonon scattering and with one isotope of each element, but is held at 0.11 W/(m K).", "By the fitted force constants, the lowest optical mode at Γ is 21 cm⁻¹, with 64% of its kinetic energy on I (64% on I2) and 26% on Cs (26% on Cs2); and the lowest mode of the waves that double the cell, at q = (1/2, 1/2, 0), is 14 cm⁻¹, with 72% of its kinetic energy on I (55% on I2 and 17% on I1) and 21% on Cs (21% on Cs2). Under 40 cm⁻¹ the fit can be off by tens of cm⁻¹, and can hide a weak instability. A mode can be low because its atoms are heavy, so these shares needn't show which atom is held most loosely.", "At 300 K its phonons are strongly damped. Heat then also shifts their frequencies, which is left out, and can change the value by a third or more.", "A separate calculation of its harmonic spectrum, by frozen waves, found no imaginary mode at its own wavevectors.", "The remaining notes are on the crystal's structure and ground state.", "The magnetic order is undecided, since the lowest states are too close to rank with confidence. The spins lie 7.1 Å or more apart and hardly couple, so they would be paramagnetic at all but the lowest temperatures.", "The gap depends on the order: in r²SCAN+U+rVV10 and on the same k-points, another state, with opposed spins and no net moment, has a gap that is 0.14 eV wider."]}, "run_times": {"this_property": ["Drawing of randomly displaced supercells: 1 s on 4 vCPUs (AMD EPYC).", "r²SCAN+U+rVV10 single point, 70 runs (spin-polarised): from 21 s (54 atoms, 2 k-points) to 1.8 min (90 atoms, 4 k-points) on 16 vCPUs (AMD EPYC), summing to 57 min.", "PBEsol+U single point (18 atoms, 16 k-points, spin-polarised): 19 s on 4 vCPUs (AMD EPYC).", "PBEsol+U relaxation, 2 runs (18 atoms, spin-polarised): 18 s (75 k-points, 2 steps) and 22 s (16 k-points, 5 steps) on 16 vCPUs (AMD EPYC).", "PBEsol+U single point with band energies, 3 runs (18 atoms, 75 k-points, spin-polarised): from 21 s (bands at 14 k-points) to 39 s (bands at 23 k-points) on 16 vCPUs (AMD EPYC), summing to 92 s.", "PBEsol+U DFPT permittivity and Born charges with their ground state (18 atoms, 16 k-points, further k-points of its own for the field's response, spin-polarised): 1.8 min on 16 vCPUs (AMD EPYC).", "phono3py and FourPhonon, phonon Boltzmann transport with three-phonon scattering and randomly sampled four-phonon processes, after a fit of force constants to given forces (18 atoms, 490 three-phonon q-points): 11 min on 16 vCPUs (AMD EPYC).", "Together these used 19 vCPU-hours."]}}